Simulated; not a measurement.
{"formula": "CuGaI2Br2", "space_group": "C2", "property": "orbital make-up of the electronic states", "method": {"name": "r²SCAN+rVV10, with Löwdin's projections of the states", "program": "our DFT code", "known_error": "In our tests on 61 crystals, our DFT code and VASP agreed within 0.05 eV on a centre and 1 point on a share nine times in ten, but another choice of orbitals often changes a share by 10 to 60% of itself, and typically moves a centre by 0.1 eV, or by 0.3 for an early metal's d and 0.7 for a metal's p."}, "notes": ["Our DFT code projects the states on free atoms' orbitals, made orthogonal by Löwdin's method, and our own script averages over energy, so counts and shares are approximate.", "A shell's centre is the mean energy of the middle 80% of its filled states, over all its element's atoms, and its marks are the means around their 10% and 90% points. Its count includes its share of the bonds, so a formally empty shell has one too.", "The shares of the highest filled and the lowest empty state are means over any states that are degenerate with them. Those within 0.3 eV can differ, since a flatter band nearby can outweigh that state.", "The rest of the states lies in shells that aren't named, such as most elements' outer s, or in no orbital, as between the atoms. Most metals' empty p shells aren't projected on, so their neighbours' counts and shares take in part of that weight.", "These states are calculated without spin–orbit coupling, which would split Br 4p and I 5p.", "The remaining notes are on the crystal's structure and ground state.", "r²SCAN binds monovalent Cu in halides too weakly against divalent Cu and the metal, by 0.3 to 0.5 eV for each Cu atom in our tests against measurement. So it makes the real CuCl, CuBr and CuI unstable, and halides with less Cu too stable.", "r²SCAN+rVV10 puts Cu's and Ag's filled d levels too high, so such a compound's gap is typically 1 to 2 eV too narrow, and can close."], "structure": {"cell": {"a": 8.427, "b": 10.915, "c": 5.868, "beta": 134.56}, "sites": [["Cu", "2a", 0, 0, 0], ["Ga", "2b", 0, 0.756, 0.5], ["I", "4c", 0.2461, 0.6256, 1.0069], ["Br", "4c", 0.2306, 0.8783, 0.4954]], "relaxed_in": "r²SCAN+rVV10", "starting_structure": "a calculated one from the Open Quantum Materials Database"}, "values": {"filled_shells": {"Cu 3d": {"electrons_per_atom": 9.9, "centre_eV": -0.81, "lower_mark_eV": -2.7, "upper_mark_eV": -0.2}, "Ga 4s": {"electrons_per_atom": 1.0, "centre_eV": -7.91, "lower_mark_eV": -14.7, "upper_mark_eV": -5.3}, "Ga 4p": {"electrons_per_atom": 1.7, "centre_eV": null, "lower_mark_eV": null, "upper_mark_eV": -2.4}, "I 5p": {"electrons_per_atom": 5.2, "centre_eV": -2.59, "lower_mark_eV": -4.6, "upper_mark_eV": -0.8}, "Br 4p": {"electrons_per_atom": 5.3, "centre_eV": -3.27, "lower_mark_eV": -5.2, "upper_mark_eV": -1.4}}, "shares_within_0.3_eV_of_the_valence_band_top_percent": {"Cu 3d": 65, "I 5p": 22, "Br 4p": 11, "Ga 4p": 1, "the rest": 2}, "shares_within_0.3_eV_of_the_conduction_band_bottom_percent": {"Ga 4s": 41, "I 5p": 26, "Br 4p": 19, "Cu 3d": 2, "Ga 4p": 1, "the rest": 11}, "shares_of_the_highest_filled_state_percent": {"Cu 3d": 55, "I 5p": 35, "Br 4p": 8, "the rest": 1}, "shares_of_the_lowest_empty_state_percent": {"Ga 4s": 42, "I 5p": 26, "Br 4p": 19, "Cu 3d": 2, "the rest": 11}}, "ground_state": {"method": "r²SCAN+rVV10", "program": "our DFT code", "energy_above_hull_meV_per_atom": 4, "magnetic_order": "none"}, "notes_on_the_results": {"notes": ["Part of Ga 4p lies far down, among the s bands, which pull its lower mark down to −15.0 eV, and can pull its centre too, which comes out at −6.58 eV, so neither is given as a value.", "Energies are from the valence-band top, and states are counted down to −12 eV, or −17 for Ga 4s, Ga 4p, I 5p and Br 4p. A shell may have gaps between its marks, so its centre is a mean and needn't be a level. Weight in a distant band can pull a mark far out, and the centre too."]}, "run_times": {"this_property": ["Our DFT code, r²SCAN+rVV10 single point with density of states (6 atoms, 5×5×5 k-mesh, 11×11×11 k-mesh for the density of states): 52 s on 16 vCPUs (Intel Xeon)."]}}